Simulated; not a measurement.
{"series": "Guests making the same hops into vacancies of amorphous W₃₆Si₁₄N₅₀, in which only the guest changes", "guest": "K", "host": "amorphous W₃₆Si₁₄N₅₀", "what": "One K atom on a site of W, hopping into a vacancy of that site's element beside it. A real glass needn't diffuse by vacancies, which can close up, above all when it's warm.", "method": "Plane-wave PAW DFT in our DFT code, in neutral cells at the host's own lattice, with a Gaussian smearing of 0.1 eV and no vibrational terms. r²SCAN relaxed the atoms to about 0.025 eV/Å, and ran climbing-image elastic bands to 0.06, at the one k-point (¼, ¼, ¼) and without the program's default test that a top has only one unstable direction. Its energies are single points with a search for lower electronic states, on a shifted 2×2×2 mesh, with a smooth cutoff centred on 510 eV, and are extrapolated to no smearing. PBEsol and RPBE have the same structures, scaled to the host's volume in that functional, with no relaxation or search of their own, so a very low barrier can come out negative. They start from r²SCAN's state, or for a foreign guest from V to Ni afresh, with a moment on it.", "search": "The learned potential PET-MAD-S 1.6 tried 24 random vacancies, each with up to three of its nearest like atoms. 24 stayed open at both ends of a hop with a barrier, and each took its easiest such hop. r²SCAN ran 12 of them for the host's own atom, and these are among those that it confirmed. So they aren't a fair sample of all its sites, and probably favour that atom over a guest. A guest starts from that atom's band. The potential also relaxed three bowed paths for it, and r²SCAN ran the lowest that went another way, if that was about as low. Other neighbours' hops, and the vacancy's way back round the guest, weren't tried.", "definitions": "The substitution energy is that of exchanging a host atom for the guest, with both elements as reservoirs. It and the binding count from any lower state to which the host relaxed once its atom was put back (host_settled_by_eV). A vacancy's formation energy is against its own element too. The binding is positive where the guest makes the vacancy cheaper to form. The barrier is the path's top over its start. The activation over the host's own atom is the guest's barrier, less that atom's on the same hop and less the binding. An element's reference is its crystal, relaxed in each functional: body-centred cubic K; body-centred cubic W. A rate is (kT/h) exp(−barrier/kT), with that prefactor assumed, for a guest that is already at the start. It ignores the hop back, and so is no rate of diffusion. Neighbours lie within 0.45 Å of the sum of the two covalent radii. Charges and volumes are Bader's, and are null where the program warned of unstable basins at or beside the guest, and for Be, whose charges proved erratic. Moments are Hirshfeld's, and in a host that is otherwise no magnet a small one on the cell alone may be an artefact. atoms_near lists those within 3.6 Å of the guest, by their x, y and z from it in Å. band is at the one k-point, and gives each image's distance of the guest from its start in Å, and its energy in eV. Of the other bands, an unfinished one was usually stopped as too high, so its top is no saddle, and one to no well ends under 0.05 eV below its top. band's_warnings are the program's own codes. estimated_change_at_a_relaxed_volume_eV comes from the pressures and the bulk modulus, and isn't included in any value.", "lab_check": "This sort of host hasn't been checked. In metallic glasses, changes between guests in the main method's mean activation over the host's own atom missed those in measured activation energies of diffusion by 105% of their size.", "known_errors": "Sites differ, and one guest's barriers in one host scatter by a median 60% of their mean. A missed path leaves a barrier too high. Twice as many bowed paths from another seed moved 48 barriers by a mean of 0.000 eV (0.0% of their mean size). Going from the one k-point to the mesh moved 1309 barriers of voids and vacancies by a mean of 0.05 eV (5% of their mean size), and a 3×3×3 mesh then moved 16 voids' barriers by a mean of 0.02 eV (1% of their mean size). VASP's r²SCAN, on the same structures, differed from 23 barriers by a mean of 0.005 eV (0.5% of their mean size). The test of a top's order left 13 voids' barriers unchanged, 12 of them in metallic glasses. Three more, in trial cells of nitrides, gave no comparison, as the repeat found a lower start. No larger cell was tried.", "the_host": {"cells": "3 periodic cells with no surface, chosen from four or five for a low energy and no strong Bragg peak, though so small a cell can be partly ordered or demixed. Learned potentials quenched them from the melt (NEP89, under 1 GPa, at about 100 K/ps; PET-MAD-S 1.6 at about 200 K/ps), with springs to keep hot anions from pairing. The learned PET-MAD-S 1.6 annealed each briefly and kept whichever of 410 or more local disturbances, swaps of unlike atoms among them, lowered it, and r²SCAN relaxed it to about zero stress. Such a glass can still settle further, and a deposited film can be more porous, less pure or crystalline.", "atoms_in_a_cell": {"N": 56, "Si": 16, "W": 40}, "in_r²SCAN_without_spin": {"density_g_cm3": 10.64, "one_cell's_rough_bulk_modulus_GPa": 210, "states_at_the_Fermi_level_per_eV_and_atom": 0.23}}, "over_the_hops": {"on_W_sites": {"substitution_energy_eV": {"count": 4, "mean": {"r²SCAN": 1.42, "PBEsol": 1.64, "RPBE": 1.79}, "r²SCAN's_range": [0.0, 2.95], "r²SCAN's_standard_error": 0.61, "methods'_agreement_beyond_0.05_eV": {"on_each_member's_sign": {"agree": 3, "disagree": 0, "too_close_to_tell": 1}, "on_each_pair's_order": {"agree": 6, "disagree": 0}}}, "barrier_eV": {"count": 1, "mean": {"r²SCAN": 0.34, "PBEsol": 0.42, "RPBE": 0.33}, "methods'_agreement_beyond_0.05_eV": {"on_each_member's_sign": {"agree": 1, "disagree": 0}}}, "activation_over_the_host's_own_atom_eV": null}}, "hops": [{"hop": 1, "cell": 1, "between_sites_of": "W", "no_barrier": "From both sites the guest relaxed to within 1 Å of one place, so it makes no hop between them.", "left_the_site": "With no vacancy beside it, the guest slid 1.8 Å off the site.", "no_binding": "The guest's places with and without the vacancy are 3.3 Å apart, so the difference between two sites would count as binding.", "doubts": ["At the start, the guest lies over 1 Å from its place in the hop of the host's own atom."], "substitution_energy_eV": {"r²SCAN": 0.0, "PBEsol": 0.19, "RPBE": 0.4}, "in_r²SCAN": {"with_no_vacancy": {"distance_from_the_site_Å": 1.8, "neighbours": {"N": {"count": 6, "shortest_Å": 2.38, "mean_Å": 2.66}, "Si": {"count": 3, "shortest_Å": 2.91, "mean_Å": 3.01}, "W": {"count": 8, "shortest_Å": 3.08, "mean_Å": 3.38}}, "charge_e": 0.71, "volume_Å³": 14.2, "moment_μB": 0.0}, "at_the_start": {"neighbours": {"N": {"count": 5, "shortest_Å": 2.55, "mean_Å": 2.73}, "Si": {"count": 3, "shortest_Å": 2.86, "mean_Å": 3.0}, "W": {"count": 7, "shortest_Å": 3.06, "mean_Å": 3.53}}, "charge_e": 0.72, "volume_Å³": 15.5, "moment_μB": 0.0, "atoms_near": "N 1.74 0.98 -1.58; N -1.88 1.01 -1.56; N 1.29 1.97 1.29; N -1.68 1.66 1.53; Si 1.06 0.91 2.49; N -2.91 -0.55 0.27; Si 1.28 -1.81 -2.06; W -1.02 -0.86 -2.75; Si 3.02 0.30 -0.65; W -2.06 -2.21 0.87; N -1.73 -2.44 -1.25; W -2.99 1.47 0.08; W -1.59 0.22 2.93; N -0.32 -3.25 0.81"}}}, {"hop": 2, "cell": 1, "between_sites_of": "W", "no_barrier": "From both sites the guest relaxed to within 1 Å of one place, so it makes no hop between them.", "substitution_energy_eV": {"r²SCAN": 1.56, "PBEsol": 1.97, "RPBE": 1.73}, "in_r²SCAN": {"with_no_vacancy": {"distance_from_the_site_Å": 0.5, "neighbours": {"N": {"count": 6, "shortest_Å": 2.33, "mean_Å": 2.62}, "Si": {"count": 3, "shortest_Å": 3.0, "mean_Å": 3.22}, "W": {"count": 10, "shortest_Å": 3.0, "mean_Å": 3.42}}, "charge_e": 0.71, "volume_Å³": 14.0, "moment_μB": 0.0}, "at_the_start": {"neighbours": {"N": {"count": 7, "shortest_Å": 2.43, "mean_Å": 2.66}, "Si": {"count": 3, "shortest_Å": 3.17, "mean_Å": 3.41}, "W": {"count": 9, "shortest_Å": 2.94, "mean_Å": 3.46}}, "charge_e": 0.74, "volume_Å³": 14.6, "moment_μB": 0.0, "atoms_near": "N -2.42 0.11 -0.09; N 0.50 1.64 -1.84; N 2.14 1.16 0.66; N 0.23 -2.49 -0.35; N -1.29 0.18 2.43; N -1.11 -0.62 -2.61; W 0.66 -0.44 2.83; N 1.92 -1.53 1.66; W 0.06 -2.22 -2.16; Si 3.00 0.67 -0.79; W -1.22 1.43 -2.77; W -2.93 1.03 1.31; Si 3.06 -0.12 1.65; W -2.88 -1.07 -1.72; W 0.53 -3.20 1.46; W -0.57 2.06 2.84; Si 1.96 2.83 0.99"}}}, {"hop": 3, "cell": 2, "between_sites_of": "W", "no_binding": "Beside the vacancy the guest led to an arrangement that is lower for the host's own atom too, and that gain would count as binding.", "doubts": ["Some of these results are doubtful; see the notes after them."], "barrier_eV": {"r²SCAN": 0.34, "PBEsol": 0.42, "RPBE": 0.33}, "end_over_start_eV": {"r²SCAN": -1.29, "PBEsol": -1.08, "RPBE": -1.01}, "substitution_energy_eV": {"r²SCAN": 2.95, "PBEsol": 3.04, "RPBE": 3.48}, "log10_of_the_hop's_rate_per_s": {"100 °C": {"r²SCAN": 8.3, "PBEsol": 7.2, "RPBE": 8.5, "spread": 1.3}, "400 °C": {"r²SCAN": 10.6, "PBEsol": 10.0, "RPBE": 10.7, "spread": 0.7}}, "host_settled_by_eV": {"r²SCAN": 0.35}, "in_r²SCAN": {"with_no_vacancy": {"distance_from_the_site_Å": 0.6, "neighbours": {"N": {"count": 6, "shortest_Å": 2.42, "mean_Å": 2.73}, "Si": {"count": 3, "shortest_Å": 2.82, "mean_Å": 2.85}, "W": {"count": 7, "shortest_Å": 2.69, "mean_Å": 3.19}}, "charge_e": 0.62, "volume_Å³": 13.3, "moment_μB": 0.0}, "at_the_start": {"neighbours": {"N": {"count": 5, "shortest_Å": 2.28, "mean_Å": 2.68}, "Si": {"count": 3, "shortest_Å": 2.77, "mean_Å": 2.99}, "W": {"count": 9, "shortest_Å": 2.67, "mean_Å": 3.56}}, "charge_e": 0.69, "volume_Å³": 15.0, "moment_μB": 0.0, "atoms_near": "N 1.68 -1.35 0.74; N 0.38 0.85 -2.44; N 0.18 -1.85 -1.87; W -2.47 -0.60 0.83; Si -0.49 2.71 0.29; N 1.67 1.37 1.84; N -2.00 -2.25 -0.22; Si 0.99 -0.74 -2.78; Si -1.47 -2.00 -1.93; W 0.62 2.68 -1.83; W 2.18 2.61 0.39; W 3.00 0.00 1.66; W 2.98 -1.60 -0.65; N -2.35 -0.48 -2.66"}, "at_the_top": {"neighbours": {"N": {"count": 3, "shortest_Å": 2.23, "mean_Å": 2.63}, "Si": {"count": 1, "shortest_Å": 2.82, "mean_Å": 2.82}, "W": {"count": 9, "shortest_Å": 2.58, "mean_Å": 3.47}}, "charge_e": 0.7, "volume_Å³": 15.9, "moment_μB": 0.0, "atoms_near": "N 1.81 -1.28 -0.20; N 1.78 1.43 0.99; W -2.51 -0.55 -0.16; Si -0.48 2.72 -0.57; N -2.01 -2.21 -1.11; N 0.21 -1.78 -2.64; W 3.15 0.05 0.75; N -0.82 -0.88 3.06; N 0.35 0.89 -3.26; W -2.49 1.70 1.68; W 2.23 2.64 -0.48; N -0.83 2.21 2.64; W 2.07 -2.70 0.99"}, "moving_most_across_the_top": "the guest", "at_the_end": {"neighbours": {"N": {"count": 7, "shortest_Å": 2.37, "mean_Å": 2.76}, "Si": {"count": 2, "shortest_Å": 3.21, "mean_Å": 3.26}, "W": {"count": 8, "shortest_Å": 3.01, "mean_Å": 3.24}}, "charge_e": 0.71, "volume_Å³": 14.6, "moment_μB": 0.0}, "jump_Å": 2.74, "neighbours_left_behind": 9, "other_atoms_that_moved_over_1_Å": ["Si 1.0"], "band": [[0.0, 0.0], [0.4, 0.16], [0.9, 0.36], [1.4, 0.12], [1.9, -0.31], [2.2, -0.87], [2.5, -1.16], [2.7, -1.27]], "other_bands'_tops_eV": ["0.36"], "moved_with_spin": false, "rise_in_the_cell's_pressure_from_start_to_top_GPa": 0.14, "estimated_change_at_a_relaxed_volume_eV": {"barrier": -0.02}}, "notes_on_the_results": {"doubts": ["The host settled by 0.3 eV around this guest, so its cell is no longer quite the one that other guests met."]}}, {"hop": 4, "cell": 3, "between_sites_of": "W", "no_barrier": "The guest hardly rests at its start, as its path rises by under 0.05 eV, on the band or in the single points.", "left_the_site": "With no vacancy beside it, the guest slid 2.8 Å off the site.", "no_binding": "The guest's places with and without the vacancy are 1.7 Å apart, so the difference between two sites might count as binding.", "substitution_energy_eV": {"r²SCAN": 1.16, "PBEsol": 1.37, "RPBE": 1.54}, "in_r²SCAN": {"with_no_vacancy": {"distance_from_the_site_Å": 2.8, "neighbours": {"N": {"count": 8, "shortest_Å": 2.5, "mean_Å": 2.64}, "Si": {"count": 5, "shortest_Å": 2.7, "mean_Å": 3.13}, "W": {"count": 6, "shortest_Å": 3.06, "mean_Å": 3.48}}, "charge_e": 0.72, "volume_Å³": 13.8, "moment_μB": 0.0}, "at_the_start": {"neighbours": {"N": {"count": 5, "shortest_Å": 2.32, "mean_Å": 2.58}, "Si": {"count": 5, "shortest_Å": 2.91, "mean_Å": 3.09}, "W": {"count": 5, "shortest_Å": 3.26, "mean_Å": 3.58}}, "charge_e": 0.75, "volume_Å³": 15.4, "moment_μB": 0.0, "atoms_near": "N -0.44 1.85 1.33; N 1.53 -1.75 0.46; N -1.09 -0.18 -2.14; N -0.87 -1.76 1.99; Si 1.05 2.50 1.06; Si 2.57 -1.25 -0.82; N 1.76 -0.92 -2.28; Si 0.10 -1.20 -2.79; N 2.30 1.51 1.71; Si -1.83 2.54 0.82; W 0.48 -2.99 1.21; Si -1.80 -2.74 0.27; W -2.83 0.55 -1.59; N 1.53 3.03 -0.52; W -2.29 -0.46 2.55"}}}], "run_times": ["r²SCAN relaxations and elastic bands in our DFT code, for a hop into a vacancy, 4 runs (111 atoms): 37 to 59 s each on one H200.", "searches for lower electronic states, and single points in r²SCAN, PBEsol and RPBE, in our DFT code, 6 runs (111 to 112 atoms): 36 to 115 s each on one H200.", "a search for paths on the learned potential PET-MAD-S 1.6, 4 runs (111 atoms): 80 to 732 s each on 4 vCPUs (AMD EPYC).", "r²SCAN relaxations and elastic bands in our DFT code, for a hop into a vacancy, 4 runs (111 atoms): 17 to 107 s each on one H100.", "searches for lower electronic states, and single points in r²SCAN, PBEsol and RPBE, in our DFT code, 10 runs (111 to 112 atoms): 30 to 100 s each on one H100.", "r²SCAN relaxations in our DFT code, of a guest on the host's site, 4 runs (112 atoms): 201 to 265 s each on 8 vCPUs (AMD EPYC 9755).", "r²SCAN relaxation of an element's crystal in our DFT code, 2 runs (1 atoms): 8 to 9 s each on 8 vCPUs (AMD EPYC).", "PBEsol relaxation of an element's crystal in our DFT code, 2 runs (1 atoms): 7 s each on 8 vCPUs (AMD EPYC).", "RPBE relaxation of an element's crystal in our DFT code, 2 runs (1 atoms): 8 s each on 8 vCPUs (AMD EPYC)."]}